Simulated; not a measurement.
{"formula": "C14H2F10N2O2", "space_group": "P2_1/c", "property": "electric field gradients and quadrupole couplings", "method": {"name": "r²SCAN+rVV10", "program": "dft", "known_error": "In our tests on 74 crystals, 83 quadrupole couplings of various elements lay typically 10% from the measured ones, and within 25% four times in five, though small ones can be far off."}, "notes": ["The gradients are for atoms at rest. Vzz is the tensor's principal value of largest size. A coupling is the size of eQVzz/h, for the isotope's tabulated quadrupole moment Q (Stone, IAEA, INDC(NDS)-0833, 2021). A site's number counts its element's sites in the structure's order.", "Our tests had no ²H, and no ¹⁴N in a molecule. Where water or a CH₃, NH₃ or NH₄ group turns, a measured coupling is an average, and can be far smaller.", "The remaining notes are on the crystal's structure and ground state.", "In a crystal of molecules, the gap in r²SCAN+rVV10 was typically 35 to 45% narrower than by G₀W₀ in our tests."], "structure": {"cell": {"a": 10.639, "b": 4.975, "c": 13.972, "beta": 117.35}, "sites": [["C", "4e", 0.0435, 0.0471, 0.4722], ["C", "4e", 0.184, 0.7174, 0.3167], ["C", "4e", 0.1971, 0.6177, 0.9015], ["C", "4e", 0.2682, 0.7495, 0.7661], ["C", "4e", 0.3002, 0.083, 0.4345], ["C", "4e", 0.3651, 0.5405, 0.7965], ["C", "4e", 0.3812, 0.1251, 0.3813], ["H", "4e", 0.0854, 0.6507, 0.462], ["O", "4e", 0.0489, 0.2166, 0.9507], ["N", "4e", 0.1098, 0.6572, 0.9504], ["F", "4e", 0.0863, 0.5244, 0.2814], ["F", "4e", 0.2561, 0.5821, 0.1882], ["F", "4e", 0.3275, 0.2331, 0.5208], ["F", "4e", 0.4429, -0.0018, 0.2461], ["F", "4e", 0.4782, 0.1807, 0.9138]], "relaxed_in": "r²SCAN+rVV10", "starting_structure": "a measured one from the Crystallography Open Database"}, "values": {"sites": {"C1": {"Vzz_1e21_V_per_m2": 3.1, "asymmetry": 0.47}, "C2": {"Vzz_1e21_V_per_m2": 4.1, "asymmetry": 0.52}, "C3": {"Vzz_1e21_V_per_m2": 1.65, "asymmetry": 0.75}, "C4": {"Vzz_1e21_V_per_m2": 4.28, "asymmetry": 0.39}, "C5": {"Vzz_1e21_V_per_m2": 4.03, "asymmetry": 0.51}, "C6": {"Vzz_1e21_V_per_m2": 3.9, "asymmetry": 0.55}, "C7": {"Vzz_1e21_V_per_m2": 4.2, "asymmetry": 0.37}, "H": {"Vzz_1e21_V_per_m2": 3.01, "asymmetry": 0.19, "isotope": "2H", "quadrupole_coupling_size_MHz": 0.208, "highest_NQR_line_MHz": 0.166}, "O": {"Vzz_1e21_V_per_m2": -15.1, "asymmetry": 0.21, "isotope": "17O", "quadrupole_coupling_size_MHz": 9.33, "highest_NQR_line_MHz": 2.77}, "N": {"Vzz_1e21_V_per_m2": -7.36, "asymmetry": 0.58, "Vzz_axis": "at 86° to the line to its nearest atom, an H", "isotope": "14N", "quadrupole_coupling_size_MHz": 3.64, "highest_NQR_line_MHz": 3.25}, "F1": {"Vzz_1e21_V_per_m2": 28.9, "asymmetry": 0.13}, "F2": {"Vzz_1e21_V_per_m2": 29.1, "asymmetry": 0.12}, "F3": {"Vzz_1e21_V_per_m2": 28.9, "asymmetry": 0.16}, "F4": {"Vzz_1e21_V_per_m2": 29.3, "asymmetry": 0.15}, "F5": {"Vzz_1e21_V_per_m2": 29.3, "asymmetry": 0.14}}}, "ground_state": {"method": "r²SCAN+rVV10", "program": "dft", "energy_above_hull_meV_per_atom": 290, "magnetic_order": "none"}, "notes_on_the_results": {"notes": ["By Löwdin's projections, N's p orbital along the axis of Vzz holds 1.58 electrons, and the two across it 1.24 each on average. These counts move charge from anions to cations, so they compare only between sites with like neighbours, and to about 0.03 electron. In our tests such counts followed large changes of a gradient, but not always those of about 10%.", "The remaining notes are on the crystal's structure and ground state.", "Its volume ends 9% smaller than in the measured structure from which it began. The calculation leaves out thermal and zero-point expansion."]}, "run_times": {"this_property": ["r²SCAN+rVV10 single point with electric field gradients (60 atoms, 60 k-points): 48 s on 16 vCPUs (Intel Xeon).", "r²SCAN+rVV10 single point (60 atoms, 60 k-points): 45 s on 16 vCPUs (Intel Xeon).", "Together these used 25 vCPU-minutes."]}}